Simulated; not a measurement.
{"formula": "RbBSe3", "space_group": "P2_1/c", "property": "point defect", "of": {"defect": "S on Se's site", "site": ["Se", "4e", 0.0353, 0.6921, 0.8633]}, "method": {"name": "HSE06 supercell at one k-point, with the atoms held where r²SCAN+rVV10 left them after a search in PBEsol, and corrected for its size", "program": "VASP 6.6.1, with our DFT code for the band gap and the permittivities, and pydefect 0.10.1 for the correction", "known_error": "This sort of defect wasn't checked systematically, but donors' levels deeper than 0.1 eV were 0.3 eV from measured ones on average, and anion vacancies' 0.5 eV; it binds localised holes less deeply than our study in r²SCAN, by up to 2 eV in the widest gaps."}, "notes": ["Charges from +2 to −2 were calculated, in a supercell of 60 atoms whose images lie 10.6 Å apart. There, at one mean-value k-point, away from Γ, VASP relaxed 19 defect structures with PBEsol, and then, with r²SCAN+rVV10, the best at each charge that the defect held. A relaxation stops, often at its first step in the second functional, once it is predicted to gain under 4 meV more in the first or 8 meV in the second, and that gain is counted. One that runs out of steps may have up to 50 meV left. The size correction (after Kumagai and Oba) uses a static permittivity of 6.1 to 9.7 by axis. Of three sites it is on the one that is lowest at a charge of 0, by 0.18 and 0.24 eV in PBEsol. Its other charges were started only there, and on another site its levels may differ.", "An electron that might trap itself beside it wasn't sought. Only the nearest neighbours are listed, so longer bonds may be left out.", "The remaining notes are on the crystal's structure and ground state.", "The gap in r²SCAN+rVV10 is typically 20 to 30% too narrow, by our tests."], "caution": "Some of these results are doubtful; see the notes after them.", "values": {"host_band_gap_eV": 2.5, "stable_charges": null, "transition_levels": [{"charges": "0/-1", "above_valence_band_eV": null, "below_conduction_band_eV": null}, {"charges": "-1/-2", "above_valence_band_eV": null, "below_conduction_band_eV": null}]}, "structure": {"cell": {"a": 7.211, "b": 12.312, "c": 6.169, "beta": 105.11}, "sites": [["Rb", "4e", 0.2437, 0.0764, 0.2948], ["B", "4e", 0.1982, 0.7294, 0.1789], ["Se", "4e", 0.0353, 0.6921, 0.8633], ["Se", "4e", 0.2969, 0.5872, 0.3384], ["Se", "4e", 0.4427, 0.6805, 0.6767]], "relaxed_in": "r²SCAN+rVV10", "starting_structure": "a measured one from the Crystallography Open Database"}, "ground_state": {"method": "r²SCAN+rVV10", "program": "our DFT code", "energy_above_hull_meV_per_atom": 0, "magnetic_order": "none"}, "notes_on_the_results": {"notes": ["VASP then ran HSE06 on four of the defect's structures and on the perfect cell, with the atoms held. Those are the states that were stable in r²SCAN or might become so, and the hybrid hasn't tested any other charge. The valence-band top is the perfect cell's highest level, moved by r²SCAN's step from its k-point to the true top, and the gap of 2.5 eV is HSE06's by our DFT code.", "The study in r²SCAN has these doubts. At a charge of −1, but for the move of the conduction-band bottom to HSE06's, electrons are bound hardly more deeply than in the perfect crystal, if at all, and may lie on the host. So that charge isn't counted. Whether a charge more negative than 0 is stable isn't known, since that turns on an energy that this method can't give. The hybrid ran only on its structures, so a level beside a charge of −1 isn't settled here either.", "As the Fermi level rises through the gap, the defect's charge seems to go from 0 to −1, then −2. (0/−1) isn't settled, and came out 2.02 eV above the valence-band top and 0.48 eV below the conduction-band bottom. (−1/−2) isn't settled, and came out 2.04 eV above the valence-band top and 0.46 eV below the conduction-band bottom. No positive state was found to be stable in the gap (though the crossing (+1/0) lies only 0.28 eV inside the valence band).", "Counting from the valence-band top, the study from r²SCAN+rVV10's energies, in the same gap, has (+1/0) at 0.02 eV; (0/−1) at 1.81 eV; (−1/−2) at 1.97 eV. That study's energy at a charge of +1 isn't plain r²SCAN's, whose self-interaction tends to spread a carrier. The trapped hole's energy is taken from its orbital, as calculated in the same structure without that carrier. Not all of that study's levels are settled.", "At a charge of 0, it has 2 B at 1.90 to 1.92 Å, where Se had 2 B at 2.05 to 2.07 Å. At a charge of −1, with one unpaired electron and 85% of the atoms' spin on two Se, it has 2 B at 1.91 Å, where Se had 2 B at 2.05 to 2.07 Å. At a charge of −2, it has 2 B at 1.91 to 1.94 Å, where Se had 2 B at 2.05 to 2.07 Å, and one Se atom has moved 0.9 Å off its site.", "HSE06 often makes so wide a gap too narrow, by a few tenths of an eV or, in the widest, by over 2 eV, so levels may lie further from one edge or both than is given, and one just inside the true gap may be missed."]}, "run_times": {"this_property": ["Our DFT code, r²SCAN single point (20 atoms, 18 k-points): 28 s on 4 vCPUs (AMD EPYC).", "Our DFT code, r²SCAN single point (20 atoms, 90 k-points): 13 s on 16 vCPUs (AMD EPYC).", "Our DFT code, r²SCAN single point with band energies, 3 runs (20 atoms, 18 k-points): from 12 s (bands at 24 k-points) to 17 s (bands at 60 k-points) on 16 vCPUs (AMD EPYC), summing to 42 s.", "Our DFT code, r²SCAN single point with band energies (20 atoms, 18 k-points, bands at 12 k-points): 42 s on 4 vCPUs (AMD EPYC).", "Our DFT code, HSE06 single point with band energies (20 atoms, 18 k-points, bands at 4 k-points): 1.8 min on 32 vCPUs (AMD EPYC).", "Our DFT code, r²SCAN single point with band energies (20 atoms, 40 k-points, bands at 4 k-points): 18 s on 4 vCPUs (AMD EPYC).", "Our DFT code, r²SCAN DFPT Γ-point phonons, permittivity and Born charges with their ground state (20 atoms, 40 k-points, further k-points of its own for the field's response): 3.2 min on 16 vCPUs (Intel Xeon).", "pydefect, finite-size charge corrections, 35 runs: 2 to 8 s each on 4 vCPUs (AMD EPYC), summing to 2.2 min.", "Its runs, timed or not, include those on the perfect crystal, and the semilocal search for the defect's structures."]}}